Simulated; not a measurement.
{"material": "amorphous SiO₂/largely crystalline HfO₂ with an oxide layer of 75% Sr and 25% La", "family": "dipole layers between amorphous silica and largely crystalline hafnia", "design": {"dopant": "La", "codopant": "Sr", "share": 75}, "added_cations_1e14_per_cm2": {"La": 1.81, "Sr": 5.44}, "method": "Learned potentials made this structure. NEP89 quenched the two films, and PET-MAD relaxed them, and then, with every mass set to 25 u, melted the middle of the stack at 5000 K, held it at 3200 K for 4.5 ps, cooled it to 1400 K in 9 ps and then to 100 K, and relaxed it. r²SCAN at 500 eV (PAW, Γ point, dipole correction) then relaxed it for up to 12 steps, towards 0.12 eV/Å. Atoms tagged 0 stayed where the potentials put them, and those tagged 2 moved as one body. The undoped stacks' and crystalline oxides' values were calculated beforehand in the DFT code, with the same PAW files. A threshold shift is the vacuum step of a blank, which is the same stack with a layer of HfO₂, less this stack's.", "check_against_measurements": "This method missed its check: for six elements, differences between mean shifts were 0.32 V off, where 0.25 was allowed and predicting no change gives 0.44. That supports a large change's direction, and not its size. The other quantities are unchecked. Measured with Sr alone, in other stacks: the most negative of five caps of unknown dose (Kirsch et al., Applied Physics Letters, 2008), whose shifts were 0.25 to 0.6 V in size (Sivasubramani et al., VLSI Symposium 2007).", "limits": "There is no silicon channel, gate metal or fixed charge, and the layer was put at the interface by hand. The potentials have no explicit long-range electrostatics. PET-MAD's energies favour large dipoles more than r²SCAN's do, so it probably exaggerates differences between layers. The slab's free faces can set its gap. The melt's height is fixed by an assumed volume for each oxide, which the added thickness mostly repeats.", "note": "This is one small glass. Its step scatters from glass to glass by 0.6 to 1.2 V, depending on the layer, so only the mean of many is a prediction. A state's shares are as the DFT code divides it among the atoms, and another division would give other shares.", "zero_of_the_shifts": "The blank only adds HfO₂ to HfO₂, which should shift nothing, yet its vacuum step lies 0.26 ± 0.05 V from that of the stack with no layer, for an unknown cause. So the zero of these shifts is unsure by about that much, and those from the blank were mostly more negative than the measured ones.", "threshold_shift_of_all_cells_V": {"mean": -1.017, "standard_error": 0.077, "cells": 128, "mean_from_the_stack_with_no_layer": -0.752}, "r2SCAN": {"vacuum_step_hafnia_less_silica_eV": -0.637, "slab_gap_eV": 4.407, "highest_filled_state_shares": {"O": 0.95, "Si": 0.0, "Hf": 0.04, "La": 0.01, "Sr": 0.01}, "lowest_empty_state_shares": {"O": 0.63, "Si": 0.11, "Hf": 0.07, "La": 0.06, "Sr": 0.13}, "threshold_shift_V": -0.825, "largest_force_left_eV_per_angstrom": 0.084, "dopants": {"La": {"effective_coordination_number": 4.22, "oxygen_bond_angstrom": 2.339, "share_of_its_oxygens_on_Si": 0.25, "share_of_its_oxygens_on_Hf": 0.62}, "Sr": {"effective_coordination_number": 5.56, "oxygen_bond_angstrom": 2.554, "share_of_its_oxygens_on_Si": 0.4, "share_of_its_oxygens_on_Hf": 0.64}}, "Si_O_Si_bridges": 44, "oxygens_on_one_Si": 8, "O_O_bonds": 0}, "structure_from_the_learned_potentials": {"cell_angstrom": [10.5, 10.5, 29.0], "elements": "O Si O O O O O O O O O O O Si Si Si O O Si Si O O O O Si Si O Si Si O Si O Si O O O O Si O Si Si O O O Si O O O O O Si O O O O O O O Si O Si O Si O O Si Si Si Si O O O Hf O O Hf Hf O O O O O O O O O O O O Hf O O O Hf O Hf O O O O O O Hf O Hf O O Hf Hf Hf O O Hf O O O Hf Hf O O O O Hf O Hf Hf O Hf O Hf O Hf O O Hf Hf O O O Hf O O O Hf La O O Sr Sr O O Sr Sr Sr O O O O O La Sr", "tags": "01100111000100001100110111110001100100111000001010010110000111100011001111121122222111212221111211212221112211212222112211212122112221122211121211111111111111111", "positions_angstrom": [[9.02, 7.674, 6.018], [0.736, 10.31, 11.494], [3.295, 7.662, 10.71], [6.569, 7.898, 8.627], [5.704, 0.952, 7.669], [5.466, 8.849, 11.602], [8.639, 4.581, 14.234], [1.984, 2.965, 11.645], [7.184, 9.766, 6.08], [5.627, 4.313, 5.451], [6.888, 3.154, 7.336], [9.879, 0.829, 11.371], [9.786, 10.264, 5.977], [10.114, 6.482, 6.356], [3.222, 9.884, 6.298], [6.782, 3.162, 5.708], [5.975, 3.995, 12.192], [9.976, 6.851, 14.818], [4.653, 4.762, 6.717], [9.652, 3.538, 5.992], [5.569, 6.313, 10.292], [0.762, 7.022, 10.586], [3.261, 10.345, 7.85], [5.72, 2.805, 9.723], [5.057, 5.009, 13.125], [2.222, 6.737, 9.919], [2.95, 1.505, 9.76], [9.744, 6.447, 10.806], [9.175, 4.836, 8.614], [6.327, 1.685, 5.217], [5.993, 0.391, 6.145], [7.74, 9.973, 10.299], [2.949, 1.687, 11.37], [0.166, 2.249, 5.851], [3.303, 5.57, 6.293], [9.331, 6.299, 12.337], [5.41, 5.811, 7.683], [2.508, 6.942, 6.71], [4.53, 1.798, 11.855], [8.825, 6.167, 13.909], [7.887, 8.662, 9.35], [2.224, 7.022, 8.302], [3.272, 8.268, 6.217], [9.987, 6.098, 7.948], [8.67, 9.215, 6.508], [1.891, 0.118, 5.676], [8.721, 7.523, 10.157], [4.352, 3.371, 7.554], [7.281, 1.789, 11.528], [10.084, 5.055, 5.545], [0.534, 0.724, 6.38], [9.756, 4.9, 10.147], [1.067, 7.062, 5.998], [2.08, 0.574, 12.177], [3.57, 4.346, 13.015], [8.748, 9.251, 8.13], [8.274, 3.358, 5.136], [9.363, 3.619, 7.575], [5.638, 2.512, 8.142], [4.772, 6.524, 12.624], [8.242, 0.404, 11.532], [5.423, 5.18, 14.682], [2.339, 4.514, 11.946], [4.597, 10.316, 5.577], [0.81, 0.624, 8.009], [6.348, 6.304, 8.883], [5.907, 2.62, 11.315], [4.86, 7.454, 11.264], [2.168, 0.381, 8.899], [7.698, 5.417, 8.878], [7.974, 10.318, 12.97], [2.611, 5.229, 10.502], [7.379, 7.448, 18.482], [8.881, 1.024, 15.813], [7.013, 6.535, 16.759], [2.03, 0.632, 23.431], [2.012, 9.74, 19.69], [5.898, 6.292, 19.296], [3.778, 7.03, 23.863], [3.778, 9.838, 23.804], [7.277, 9.839, 23.811], [7.28, 1.781, 23.862], [3.779, 4.588, 23.809], [0.311, 8.634, 20.207], [7.21, 3.601, 20.162], [6.842, 9.247, 15.7], [9.019, 4.635, 21.855], [6.023, 0.863, 18.58], [9.028, 7.356, 22.048], [9.028, 0.634, 23.434], [5.527, 9.883, 21.85], [3.532, 5.559, 19.59], [8.862, 6.253, 19.096], [5.407, 9.93, 19.76], [8.841, 8.814, 17.923], [2.029, 5.882, 23.436], [7.455, 7.051, 14.008], [5.085, 3.686, 17.8], [9.018, 9.883, 21.849], [5.945, 1.647, 16.159], [7.277, 4.59, 23.817], [5.528, 4.634, 21.854], [5.53, 0.633, 23.435], [8.567, 0.904, 18.502], [5.351, 4.378, 19.676], [3.834, 8.547, 20.252], [3.779, 1.778, 23.861], [0.28, 3.219, 22.336], [3.12, 8.982, 16.178], [2.102, 4.093, 19.425], [2.026, 4.63, 21.853], [5.534, 8.653, 18.207], [3.781, 8.468, 22.333], [2.03, 2.104, 22.044], [5.529, 7.355, 22.05], [2.026, 9.879, 21.848], [4.065, 7.192, 18.639], [5.948, 7.372, 15.298], [0.277, 9.838, 23.801], [0.28, 7.03, 23.861], [4.344, 8.562, 14.636], [2.396, 8.452, 18.127], [0.28, 8.467, 22.331], [1.382, 8.694, 15.457], [7.279, 3.224, 22.338], [9.25, 9.922, 19.579], [7.28, 7.032, 23.864], [3.78, 3.219, 22.335], [0.255, 3.481, 20.11], [8.978, 4.358, 19.576], [0.281, 1.779, 23.86], [9.028, 5.885, 23.439], [5.531, 2.106, 22.049], [3.838, 3.161, 20.252], [7.313, 0.392, 16.862], [5.53, 5.884, 23.439], [9.029, 2.107, 22.047], [0.278, 4.589, 23.807], [4.042, 6.958, 16.637], [4.331, 1.692, 17.71], [3.641, 0.451, 19.314], [2.029, 7.353, 22.046], [3.424, 0.403, 16.471], [7.278, 8.473, 22.336], [10.498, 2.023, 17.289], [1.447, 5.228, 17.952], [0.574, 0.406, 19.034], [2.877, 4.454, 16.106], [5.609, 10.296, 13.506], [1.418, 9.942, 10.043], [2.503, 2.753, 17.925], [7.06, 3.964, 16.171], [0.18, 7.142, 17.305], [9.318, 9.29, 14.597], [0.29, 9.168, 12.481], [7.322, 8.924, 20.145], [1.154, 5.079, 12.84], [8.971, 3.704, 17.747], [0.903, 3.043, 15.264], [10.313, 3.165, 13.503], [1.594, 7.476, 13.345]]}, "structure_after_r2SCAN": {"cell_angstrom": [10.5, 10.5, 29.0], "elements": "O Si O O O O O O O O O O O Si Si Si O O Si Si O O O O Si Si O Si Si O Si O Si O O O O Si O Si Si O O O Si O O O O O Si O O O O O O O Si O Si O Si O O Si Si Si Si O O O Hf O O Hf Hf O O O O O O O O O O O O Hf O O O Hf O Hf O O O O O O Hf O Hf O O Hf Hf Hf O O Hf O O O Hf Hf O O O O Hf O Hf Hf O Hf O Hf O Hf O O Hf Hf O O O Hf O O O Hf La O O Sr Sr O O Sr Sr Sr O O O O O La Sr", "tags": "01100111000100001100110111110001100100111000001010010110000111100011001111121122222111212221111211212221112211212222112211212122112221122211121211111111111111111", "positions_angstrom": [[9.02, 7.674, 6.018], [0.783, 10.224, 11.485], [3.309, 7.538, 10.791], [6.569, 7.898, 8.627], [5.704, 0.952, 7.669], [5.474, 8.812, 11.627], [8.731, 4.328, 14.02], [2.018, 2.851, 11.56], [7.184, 9.766, 6.08], [5.627, 4.313, 5.451], [6.888, 3.154, 7.336], [9.923, 0.74, 11.377], [9.786, 10.264, 5.977], [10.114, 6.482, 6.356], [3.222, 9.884, 6.298], [6.782, 3.162, 5.708], [6.054, 3.901, 12.119], [10.019, 6.566, 14.812], [4.653, 4.762, 6.717], [9.652, 3.538, 5.992], [5.574, 6.284, 10.285], [0.794, 6.99, 10.541], [3.261, 10.345, 7.85], [5.74, 2.758, 9.716], [5.114, 4.878, 13.041], [2.251, 6.682, 9.902], [3.012, 1.456, 9.745], [9.782, 6.427, 10.778], [9.175, 4.836, 8.614], [6.327, 1.685, 5.217], [5.993, 0.391, 6.145], [7.754, 9.928, 10.299], [3.011, 1.589, 11.359], [0.166, 2.249, 5.851], [3.303, 5.57, 6.293], [9.45, 6.31, 12.318], [5.41, 5.811, 7.683], [2.508, 6.942, 6.71], [4.583, 1.708, 11.842], [8.904, 5.931, 13.832], [7.898, 8.634, 9.347], [2.224, 7.022, 8.302], [3.272, 8.268, 6.217], [9.987, 6.098, 7.948], [8.67, 9.215, 6.508], [1.891, 0.118, 5.676], [8.746, 7.499, 10.142], [4.352, 3.371, 7.554], [7.341, 1.711, 11.498], [10.084, 5.055, 5.545], [0.534, 0.724, 6.38], [9.767, 4.878, 10.13], [1.067, 7.062, 5.998], [2.124, 0.493, 12.166], [3.609, 4.292, 12.832], [8.748, 9.251, 8.13], [8.274, 3.358, 5.136], [9.363, 3.619, 7.575], [5.638, 2.512, 8.142], [4.924, 6.436, 12.647], [8.275, 0.319, 11.542], [5.45, 4.89, 14.604], [2.337, 4.413, 11.819], [4.597, 10.316, 5.577], [0.81, 0.624, 8.009], [6.348, 6.304, 8.883], [5.96, 2.515, 11.29], [4.903, 7.402, 11.306], [2.168, 0.381, 8.899], [7.698, 5.417, 8.878], [8.011, 10.231, 12.972], [2.589, 5.13, 10.371], [7.539, 7.042, 18.273], [9.058, 0.692, 15.686], [7.126, 6.179, 16.553], [2.205, 0.138, 23.207], [2.168, 9.306, 19.504], [6.063, 5.87, 19.059], [3.954, 6.537, 23.638], [3.954, 9.344, 23.579], [7.453, 9.346, 23.587], [7.456, 1.288, 23.637], [3.954, 4.095, 23.584], [0.473, 8.173, 19.984], [7.389, 3.163, 19.938], [6.956, 8.957, 15.581], [9.194, 4.141, 21.631], [6.168, 0.475, 18.414], [9.203, 6.863, 21.823], [9.204, 0.141, 23.209], [5.703, 9.389, 21.625], [3.732, 5.147, 19.476], [9.01, 5.84, 18.881], [5.561, 9.495, 19.546], [8.973, 8.448, 17.709], [2.205, 5.389, 23.211], [7.51, 6.767, 13.89], [5.242, 3.31, 17.597], [9.193, 9.39, 21.625], [6.115, 1.292, 15.97], [7.452, 4.097, 23.592], [5.703, 4.141, 21.63], [5.706, 0.14, 23.211], [8.73, 0.532, 18.399], [5.54, 3.969, 19.481], [4.002, 8.099, 20.038], [3.954, 1.285, 23.637], [0.455, 2.726, 22.111], [3.213, 8.677, 16.061], [2.283, 3.707, 19.268], [2.202, 4.137, 21.629], [5.664, 8.232, 17.994], [3.956, 7.975, 22.108], [2.205, 1.61, 21.819], [5.704, 6.862, 21.826], [2.202, 9.386, 21.624], [4.211, 6.756, 18.443], [6.012, 7.098, 15.17], [0.452, 9.345, 23.577], [0.455, 6.537, 23.637], [4.432, 8.332, 14.529], [2.54, 8.033, 17.955], [0.455, 7.974, 22.107], [1.467, 8.453, 15.35], [7.454, 2.731, 22.114], [9.416, 9.499, 19.384], [7.456, 6.539, 23.639], [3.955, 2.726, 22.111], [0.42, 3.033, 19.87], [9.147, 3.943, 19.367], [0.456, 1.286, 23.636], [9.203, 5.391, 23.214], [5.707, 1.613, 21.825], [4.032, 2.702, 20.009], [7.486, 0.076, 16.742], [5.705, 5.39, 23.215], [9.204, 1.614, 21.823], [0.453, 4.095, 23.582], [4.136, 6.604, 16.434], [4.468, 1.332, 17.573], [3.79, 0.012, 19.111], [2.204, 6.86, 21.821], [3.6, 0.097, 16.267], [7.454, 7.98, 22.111], [10.691, 1.651, 17.14], [1.653, 4.881, 17.821], [0.741, -0.052, 18.812], [3.033, 4.123, 15.93], [5.66, 10.218, 13.656], [1.446, 9.906, 10.017], [2.646, 2.381, 17.746], [7.193, 3.645, 15.975], [0.341, 6.787, 17.201], [9.357, 8.99, 14.49], [0.359, 9.059, 12.442], [7.479, 8.479, 19.927], [1.147, 4.924, 12.722], [9.124, 3.315, 17.535], [1.079, 2.732, 15.111], [10.42, 2.88, 13.39], [1.609, 7.274, 13.268]]}, "run_times": ["melt and quench of 2 cells with the learned potential PET-MAD, 64 runs (161 atoms): 2,054 to 5,359 s each on 4 vCPUs (AMD EPYC, Intel Xeon).", "r²SCAN relaxation, 128 runs (161 atoms): 134 to 1,491 s each on 16 vCPUs (AMD EPYC, Intel Xeon).", "HSE06 single point, 4 runs (161 atoms): 350 to 534 s each on 16 vCPUs (AMD EPYC)."]}